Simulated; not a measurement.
{"formula": "FeV2O4", "space_group": "I4_1/a", "property": "band gap and magnetic moments under pressure", "method": {"name": "r²SCAN+U (U = 2.5 eV on Fe and 1 eV on V), from cells of slightly less and more volume with the shape and atoms relaxed, at 0 K", "program": "dft", "known_error": "In our tests of r²SCAN on nine mostly stiff crystals without moments, the gap's dE/d ln V was on average 1.0 eV from the measured one and its dE/dP 7 meV per GPa, though a soft crystal's error per GPa can be many times that, and those tests say nothing of a magnet's slopes."}, "notes": ["The remaining notes are on the crystal's structure and ground state.", "A non-collinear magnetic order, of which none was calculated, may be lower.", "In our tests on oxides, the gap in r²SCAN with a U missed measured ones by 0.5 eV on average, and was about as often too wide as too narrow.", "r²SCAN+U can choose the wrong magnetic order, or give one to a crystal that really has none.", "With a U, an order of the d orbitals can distort a crystal far more than it really does."], "caution": "The crystal's structure or ground state is in some doubt; see the notes after the results.", "values": {"gap_slope_with_pressure_meV_per_GPa": -14.8, "gap_slope_with_log_volume_eV": 2.71, "least_direct_gap_slope_with_log_volume_eV": 2.56, "log_moment_slope_with_log_volume": 0.19, "hydrostatic_bulk_modulus_GPa": 183}, "structure": {"origin_choice": 2, "cell": {"a": 5.997, "c": 8.474}, "sites": [["Fe", "4a", 0, 0.25, 0.125], ["V", "8d", 0, 0, 0.5], ["O", "16f", 0.0079, 0.0209, 0.7363]], "relaxed_in": "r²SCAN+U (U = 2.5 eV on Fe and 1 eV on V)", "starting_structure": "a measured one from the Crystallography Open Database"}, "ground_state": {"method": "r²SCAN+U", "program": "dft", "energy_above_hull_meV_per_atom": 0, "band_gap_eV": 1.05, "magnetic_order": "ferrimagnetic"}, "notes_on_the_results": {"notes": ["With 2% less and more volume (steps of 0.02 in ln V), and the shape and atoms relaxed, in the same magnetic order, the pressure changes by +3.82 and −3.51 GPa, which is a bulk modulus of 183 GPa. Each 1% of volume changes a by 0.35% and c by 0.30%.", "The r²SCAN+U gap changes by −55 meV when squeezed and by +54 meV when stretched, so dE/d ln V is 2.71 eV and dE/dP is −14.8 meV per GPa.", "The least direct gap changes by −52 meV when squeezed and by +51 meV when stretched, so its dE/d ln V is 2.56 eV and its dE/dP is −14.0 meV per GPa.", "The integral of the spin density's size, which is 1.11 μB per atom, changes by −0.38% when squeezed and by +0.37% when stretched, so d ln m/d ln V is 0.19.", "The remaining notes are on the crystal's structure and ground state.", "The crystal's structure is within 0.1 Å of space group Fd-3m.", "The crystal's relaxation began in space group Fd-3m with 14 atoms in the primitive cell, and didn't keep that symmetry.", "The lowest calculated mixture of competing phases rests on the fitted energy of Fe, with which that metal's compounds are usually off by 0.1 eV for each of its atoms, and seldom by over 0.3. Alloys and other metal-rich compounds of Fe are left out in r²SCAN+U, and one of them might lower the mixture."]}, "run_times": {"this_property": ["r²SCAN+U relaxation in a fixed cell, 9 runs (14 atoms, 7×7×7 k-mesh, spin-polarised): from 33 s (1 step) to 2.0 min (5 steps) on 16 vCPUs (AMD EPYC), summing to 13 min.", "r²SCAN+U single point with band energies, 3 runs (14 atoms, 7×7×7 k-mesh, bands at 124 k-points, spin-polarised): 30 to 35 s each on 16 vCPUs (AMD EPYC), summing to 98 s.", "Together these used 3.8 vCPU-hours."]}}